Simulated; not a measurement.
{"formula": "NiRuIr4", "space_group": "Pmmm", "property": "magnetocrystalline anisotropy and orbital moments", "method": {"name": "r²SCAN with spin–orbit coupling, in the projected form, by second variation, summed by tetrahedra", "program": "dft", "known_error": "On 20 ferromagnetic metals in our tests, given their measured structures and orders, it had the measured easy direction for 16 and the anisotropy constant within a factor of two for 10, but another order can reverse its sign. r²SCAN has no unique form for spins that can tilt. On 60 random magnets with small cells, in the DFT code but with smearing, older PAW data and coarser k-meshes, the spin–orbit part in its multicollinear form, which we trust less, differed from the projected form's by a median of 21%, and had the other sign for 6. In the projected form, second variation came within 10% of self-consistent runs for 56 of the 58 of those that had both."}, "notes": ["With so heavy an element, second variation can be a third off a self-consistent result.", "The anisotropy is for 0 K, and includes the dipolar energy. We haven't tested the orbital moments against measurements."], "caution": "The crystal's structure or ground state is in some doubt; see the notes after the results.", "values": {"anisotropy_constant_MJ_per_m3": 0.4, "anisotropy_energy_meV_per_magnetic_atom": 0.2, "easy_axis": "c", "hard_axis": "a", "direction_is_clear_of_the_k_point_error": true, "orbital_moments_μB": {"spins along c": {"Ni": 0.011}, "spins along b": {"Ni": 0.008}}}, "structure": {"cell": {"a": 2.696, "b": 3.78, "c": 7.973}, "sites": [["Ni", "1a", 0, 0, 0], ["Ru", "1h", 0.5, 0.5, 0.5], ["Ir", "2q", 0, 0, 0.3305], ["Ir", "2t", 0.5, 0.5, 0.1614]], "relaxed_in": "r²SCAN", "starting_structure": "a calculated one from the Alexandria database"}, "ground_state": {"method": "r²SCAN", "program": "dft", "energy_above_hull_meV_per_atom": 39, "magnetic_order": "antiferromagnetic", "kind_of_order_is_decided_in_this_method": false}, "notes_on_the_results": {"notes": ["In the calculated order, spins are opposed in all of the Ni–Ni pairs at 2.70 Å and in all at 3.78 Å. The real crystal's pattern can be another.", "Spin–orbit coupling is added to the collinear state by second variation. In r²SCAN the spin moments within atomic spheres are Ni ±0.33 μB.", "The easiest direction is c. Spins along b cost 0.200 meV per magnetic atom more, and along a, the hardest, 0.307. The barrier between the first two is K = 0.395 MJ/m³, to within about 0.068 from the k-points and how they are summed.", "In meV per magnetic atom, the energy along b less that along c is made of +0.131 from spin–orbit coupling in second variation with smearing, +0.069 from removing the smearing and +0.000 from the dipolar fields between the atoms (without a sample's shape). Half the change in each element's spin–orbit energy is Ni +0.008, Ru +0.018, Ir +0.059. That splits what two elements cause together equally between them, and would add up to the first part if second order were exact. Here the shares add up to +0.085, which is far from it, so they are at best a rough guide to which element causes the anisotropy.", "Orbital moments are means over a site's atoms, projected on orthogonalised (Löwdin) atomic orbitals, in second variation, and positive where parallel to the atom's spin.", "The dipolar part is summed over the spin density of the run without spin–orbit coupling. It leaves out each atom's field on itself, taking an atom to be all the points that lie nearest to it.", "In its projected form, r²SCAN sees the spin density only along the direction that is being tested, so a tilt of the spins away from that direction has no exchange field.", "The finest k-mesh has 6,912 points. The directions' energies are summed on it by tetrahedra, which have no smearing but converge more slowly with the k-mesh. The density, the spin and orbital moments and the elements' shares have a Gaussian smearing of 0.1 eV. The PAW data and the cutoff, of 627 eV, are the defaults of the DFT code.", "The remaining notes are on the crystal's structure and ground state.", "The magnetic order is undecided, since the lowest states are too close to rank with confidence. Only some starts reach its moments, and DFT often gives such a metal moments that the real one lacks, so this one's may not be real.", "The moments vanish in a run with spin–orbit coupling, so the magnetic order that is given may exist only without it."]}, "run_times": {"this_property": ["r²SCAN single point (12 atoms, 256 k-points, spin-polarised): 54 s on 8 vCPUs (Intel Xeon).", "NumPy and SciPy, dipolar sum over the spin density: 10 s on 8 vCPUs (Intel Xeon).", "r²SCAN single point with force-theorem magnetic anisotropy, continued from the converged state, 3 runs (12 atoms, 256 k-points, spin-polarised): from 2.2 min to 18 min (6,912-point k-mesh for the non-self-consistent bands) on 8 vCPUs (Intel Xeon), summing to 29 min.", "Together these used 4.0 vCPU-hours."]}}